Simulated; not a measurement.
{"property": "migration barrier of a dopant or an impurity", "host": "BN", "host_structure": "zinc-blende", "guest": "V", "defect": "interstitial V", "charge": 2, "unpaired_electrons": 3, "choice_of_charge": "A rough first look in r²SCAN tried the charges +5, +4, +3 and +2. This one was taken as the lowest of those over part of the gap. It needn't be the stable one at a given Fermi level.", "definition": "The highest point of the lowest path that was found on which the guest can travel without end in at least one direction, counted from the defect's lowest form (a form is a relaxed local minimum), at a fixed charge and spin. As for diffusion in equilibrium, the path needn't pass through that form, though a guest that starts there has to get out of it first. The guest may take a host atom's site while that atom stays beside it (within 3.3 Å for the lowest form, unless the path has a lower one, and about 4.7 Å on the way, or 0.3 Å more in the larger cell). It leaves out the energy to form the defect, and any trapping at others.", "method": "Plane-wave PAW DFT in our DFT code, on the host's r²SCAN lattice, with the supercell fixed and all atoms free. Forms were relaxed from many starts and joined by climbing-image elastic bands, in r²SCAN at 420 eV, in 128 sites with one mean-value k-point. The search then went on from its low forms and hops in 432 sites with the Γ point. In all it took 253 relaxations and 254 bands in r²SCAN. r²SCAN's barrier is from single points on the deciding structures, at 520 eV with one mean-value k-point. HSE06's adds to each of those the change from r²SCAN to HSE06 in the 128-site cell, where both relaxed the forms and the bands. HSE06 had no search of its own. The number of unpaired electrons was held, and a path on which it changes could be lower. A charged cell has a uniform background, and no correction, which would nearly cancel in a barrier. There is no zero-point, thermal, spin–orbit or added dispersion term.", "known_errors": "Against measured barriers of interstitials, r²SCAN missed 13 in covalent semiconductors, mostly silicon, by 0.11 eV on average (at worst 0.75 too low); 5 of H, Li and He in TiO₂, SnO₂ and In₂O₃ by 0.42 eV on average (at worst 1.15 too low); and 10 loosely measured ones, most in nitrides, by 0.43 eV on average (at worst 1.15 too low). HSE06 did about as well. None was of a halogen or in HfO₂, ZrO₂ or Al₂O₃, and a measured barrier can include trapping or be along a harder direction. The search can miss a lower form or path. A second one, with other random starts and twice the effort, moved 3 of 97 barriers by over 0.1 eV. VASP, on the same structures, came within 0.02 eV of 18 r²SCAN barriers of closed-shell defects in hosts with a gap, on average, and 0.11 at worst.", "doubts": ["Some of these results are doubtful; see the notes after them."], "migration_barrier_eV": {"r2SCAN": 2.17, "HSE06": 2.03}, "r2SCAN_barrier_is_for_travel": "in all three dimensions", "directions": {"about": "These are r²SCAN's as relaxed, and those by extent count from form A. Directions and planes are in the conventional cell, and stand for their equivalents, which together may span more dimensions than one path does. All but the lowest had a lighter search, and so are upper bounds.", "r2SCAN_barriers_by_extent_of_travel_eV": {"in all three dimensions": 2.14}}, "path": {"about": "Structures and energies here are r²SCAN's as relaxed, before the final single points, and energies count from form A. A letter stands for all of a form's copies by symmetry, and a hop may be taken either way. Up to five of the lowest forms are listed, with those on the path. Other atoms than those named may lie well off their sites.", "forms": {"A": {"r2SCAN_energy_eV": 0.0, "is": "V between the sites. Nearest to the guest are 4 B at 1.90 to 1.91 Å and 6 N at 1.91 to 2.00 Å."}, "B": {"r2SCAN_energy_eV": 0.04, "is": "V between the sites. Nearest to the guest are 4 B at 1.88 to 1.90 Å and 6 N at 1.90 to 2.00 Å."}, "C": {"r2SCAN_energy_eV": 0.93, "is": "V on a site of B, with a displaced B atom 2.3 Å from it. Nearest to the guest are 4 N at 1.85 Å and 1 B at 2.26 Å."}, "D": {"r2SCAN_energy_eV": 1.6, "is": "V 0.3 Å from a site of B, with a displaced B atom 1.9 Å from it. Nearest to the guest are 4 N at 1.77 to 1.97 Å and 1 B at 1.89 Å."}, "E": {"r2SCAN_energy_eV": 1.63, "is": "V 0.3 Å from a site of B, with a displaced B atom 2.0 Å from it. Nearest to the guest are 4 N at 1.80 to 1.96 Å and 1 B at 1.99 Å."}}, "hops": [{"hop": 1, "between": ["A", "E"], "largest_moves": "B by 1.4 Å and V by 1.4 Å", "r2SCAN_energies_along_it_eV": [0.0, 0.05, 0.05, 0.05, 0.26, 1.39, 2.14, 1.63], "is_the_highest": true, "its_moments_or_occupations_change_on_the_way": true}], "a_sequence_of_hops_that_repeats": [1, 1], "at_the_highest_saddle": "Nearest to the guest are 3 N at 1.78 to 1.86 Å and 4 B at 2.06 to 2.21 Å."}, "other_spins_with_energies_over_this_lowest_form": [{"unpaired_electrons": 1, "lowest_form_eV": {"r2SCAN": 0.33, "HSE06": 0.37}, "top_of_its_path_eV": {"r2SCAN": 1.42, "HSE06": 1.44}}], "r2SCAN_as_relaxed_by_sites_in_the_supercell_eV": {"128": 2.17, "432": 2.14, "128, for the larger cell's form and saddle": 2.18}, "structures": {"about": "The cells are the host's r²SCAN ones. The atoms are those within 4.5 Å of the guest, in Å from it, as r²SCAN relaxed them. The saddle needn't lie beside the lowest form.", "space_group": "F-43m (216)", "conventional_cell_ang": [[3.61, 0.0, 0.0], [0.0, 3.61, 0.0], [0.0, 0.0, 3.61]], "supercell_ang": [[0.0, 10.829, 10.829], [10.829, 0.0, 10.829], [10.829, 10.829, 0.0]], "lowest_form": ["V 0.00 0.00 0.00", "B 0.74 1.15 -1.31", "B 1.15 -1.31 0.74", "B -1.31 0.74 1.15", "N -0.01 1.89 -0.24", "N -0.24 -0.01 1.89", "N 1.89 -0.24 -0.01", "B -1.10 -1.10 -1.10", "N -1.99 -0.10 -0.05", "N -0.10 -0.05 -1.99", "N -0.04 -1.99 -0.10", "B 0.84 2.66 0.78", "B 0.79 0.84 2.66", "B 2.66 0.78 0.84", "N 1.69 1.69 1.69", "B -1.03 2.69 -1.04", "B -1.04 -1.03 2.69", "B 2.69 -1.04 -1.03", "B -2.84 0.84 -1.00", "B -1.00 -2.84 0.84", "B 0.84 -1.00 -2.84", "B -2.86 -1.04 0.85", "B -1.04 0.85 -2.87", "B 0.85 -2.87 -1.04", "N -1.91 1.72 -1.91", "N -1.91 -1.91 1.72", "N 1.72 -1.91 -1.91", "N -1.99 1.78 1.78", "N 1.78 1.78 -1.99", "N 1.78 -1.99 1.78", "N -1.93 -1.93 -1.93", "B -1.00 2.65 2.65", "B 2.65 2.65 -1.00", "B 2.65 -1.00 2.65", "N -0.10 3.52 1.70", "N 1.70 -0.10 3.52", "N 3.52 1.70 -0.10", "N -0.10 1.74 3.55", "N 1.74 3.55 -0.11", "N 3.55 -0.11 1.74", "B -2.84 2.65 0.80", "B 0.81 -2.85 2.65", "B 2.65 0.80 -2.85", "N -1.91 3.53 -0.10", "N -0.10 -1.91 3.53", "N 3.53 -0.10 -1.91", "B -2.88 0.80 2.69", "B 0.80 2.69 -2.88", "B 2.69 -2.88 0.80", "N -1.94 -0.10 3.56", "N -0.10 3.56 -1.95", "N 3.57 -1.95 -0.10", "N -3.72 1.72 -0.09", "N -0.09 -3.72 1.72", "N 1.72 -0.09 -3.72", "N -3.73 -0.10 1.74", "N -0.10 1.74 -3.73", "N 1.74 -3.73 -0.10", "B -2.83 -0.98 -2.83", "B -2.83 -2.83 -0.98", "B -0.98 -2.83 -2.83", "N -3.71 -0.09 -1.90", "N -1.90 -3.71 -0.09", "N -0.09 -1.90 -3.71", "N -3.72 -1.91 -0.09", "N -1.91 -0.09 -3.72", "N -0.09 -3.72 -1.91"], "highest_saddle": ["V 0.00 0.00 0.00", "N 0.66 0.75 -1.48", "N 0.66 -1.48 0.75", "N -1.59 0.69 0.69", "B -2.00 -0.36 -0.36", "B 1.48 1.55 -0.42", "B 1.48 -0.42 1.55", "B -0.37 1.54 1.54", "N -1.44 -1.32 -1.32", "N 2.30 0.55 0.55", "N 0.50 2.39 0.55", "N 0.50 0.55 2.39", "B 1.45 -0.31 -2.21", "B 1.45 -2.21 -0.31", "B -0.38 1.51 -2.21", "B -0.38 -2.21 1.51", "B -2.29 1.63 -0.30", "B -2.29 -0.30 1.63", "N 2.30 -1.24 -1.24", "N -1.32 2.39 -1.23", "N -1.32 -1.23 2.39", "B -0.37 -2.16 -2.16", "B -2.23 -0.37 -2.29", "B -2.23 -2.29 -0.37", "B 3.22 -0.35 -0.35", "N 0.50 -1.23 -3.05", "N 0.50 -3.05 -1.23", "B -0.41 3.31 -0.34", "B -0.41 -0.34 3.31", "N -3.09 0.54 -1.21", "N -3.09 -1.21 0.54", "N -1.31 0.56 -3.07", "N -1.31 -3.07 0.57", "N 2.36 2.43 -1.26", "N 2.36 -1.26 2.43", "N -1.31 2.39 2.39", "B 3.21 1.47 1.47", "B 1.42 3.29 1.48", "B 1.42 1.48 3.30", "N 2.35 0.57 -3.09", "N 2.35 -3.09 0.57", "N 0.50 2.42 -3.09", "N 0.50 -3.09 2.42", "B -0.39 -0.34 -3.97", "B -0.39 -3.97 -0.34", "N -3.17 2.44 0.58", "N -3.17 0.58 2.44", "N 2.30 2.37 2.37", "B -4.11 -0.33 -0.33", "B 3.24 1.48 -2.16", "B 3.24 -2.16 1.48", "B 1.41 3.30 -2.16", "B 1.41 -2.16 3.31", "B -2.22 3.31 1.48", "B -2.22 1.48 3.31", "N 4.11 0.57 -1.24", "N 4.11 -1.24 0.57", "N 0.50 4.19 -1.24", "N 0.50 -1.24 4.19", "B 3.21 -2.15 -2.15", "N -1.31 4.19 0.57", "N -1.31 0.57 4.19", "B 1.41 1.48 -3.97", "B 1.41 -3.97 1.48"]}, "notes_on_the_results": {"doubts": ["If the spin changes on the way, to 1 unpaired electrons, the barrier in r²SCAN could be as low as 1.42 eV. The crossing between the spins wasn't calculated.", "If the spin changes on the way, to 1 unpaired electrons, the barrier in HSE06 could be as low as 1.44 eV. The crossing between the spins wasn't calculated."]}, "warnings_in_any_run_including_those_set_aside": {"cutoff_below_recommended": "The cutoff of 420 eV is below the recommended 500 eV.", "changed_orbitals": "An atom's p, d or f electrons moved to other orbitals or atoms between two SCF runs.", "changed_spin": "The magnetic moment of an atom or the cell changed by 0.3 Bohr magnetons between two SCF runs.", "neb_end_point": "The last end point is at least 0.003 eV higher than another geometry on the same side of the energy maximum, so the barrier from this end point is underestimated.", "neb_electronic_states": "The barrier may be based on energies from two different electronic states.", "barrier_in_doubt": "Irregular forces or failed SCFs left it unclear whether the highest-energy image is a first-order saddle point."}, "run_times": ["a first look at one charge, with several r²SCAN relaxations side by side, in our DFT code (129 atoms): 320 s on 16 vCPUs (AMD EPYC).", "a stretch of the search, which is many r²SCAN relaxations and elastic bands, in our DFT code, 17 runs (129 to 433 atoms): 1,075 to 8,686 s each on 16 vCPUs (AMD EPYC, Intel Xeon).", "r²SCAN single point, in our DFT code, 6 runs (129 atoms): 12 to 41 s each on 16 vCPUs (AMD EPYC).", "r²SCAN single point, at the higher cutoff and on the finer mesh, in our DFT code, 10 runs (433 atoms): 122 to 383 s each on 16 vCPUs (AMD EPYC, Intel Xeon).", "relaxations in r²SCAN and then in HSE06, in our DFT code, 4 runs (129 atoms): 121 to 266 s each on 16 vCPUs (AMD EPYC, Intel Xeon).", "elastic bands in r²SCAN and then in HSE06, with their ends' relaxations, in our DFT code, 6 runs (129 atoms): 1,125 to 6,731 s each on 16 vCPUs (AMD EPYC, Intel Xeon).", "HSE06 single point, in our DFT code, 2 runs (129 atoms): 58 to 72 s each on 16 vCPUs (AMD EPYC)."]}